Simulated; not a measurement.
{"material": "amorphous GaYO₃ on SiGe", "family": "amorphous insulators on silicon, germanium and other cubic channels", "design": {"channel": "SiGe", "host": "Ga", "guest": "Y", "share": 0.5, "nitrogen": 0}, "what": "one cell of amorphous GaYO₃", "formula": "Ga22Y22O66", "method": "Quenched from the melt with the learned potential PET-MAD, which also gave the vibrations, and relaxed with its cell in r²SCAN (our DFT code). The gap with vibrations is from one snapshot, so its difference from the gap at rest is noisy. A gap is at Γ. It passes over one filled level for every 20 anions, and up to as many empty ones that are spread over fewer than ten atoms. The optical permittivity is from r²SCAN in VASP.", "check_against_measurements": {"summary": "This method failed its check, against internal photoemission from one group on 12 channels and photoemission from seven groups on silicon. Between channels, a change in the insulator's conduction edge over the channel's valence edge was 0.68 eV off (root mean square), where 0.5 was allowed and predicting no change gives 0.70. A change of insulator was 0.69 eV off for electrons, against 0.64, and 0.87 for holes, against 0.92. Without silica, both were about twice as far off as predicting no change. Against internal photoemission, the conduction edges of insulators other than silica lay 0.5 eV too low on silicon, on average, and 0.5 eV too high on germanium. Barriers for holes were 0.7 eV too high on average, and Al₂O₃'s and HfO₂'s on silicon 0.9 to 2.3 eV too high. Nine of the alloy channels weren't compared, SiGe among them. The channel's gap, which the barrier for electrons subtracts, is unchecked, as are the density, the permittivity and the bonds.", "properties": {}}, "caveats": ["By our own rule, a cell is partly crystallised if its cations' strongest Bragg peak is over half a perfect crystal's. Glassy ones have 0.15 to 0.4 of it, and some lie between.", "The hybrid's gaps of these glasses can miss those of real films by about 2 eV either way. Silica's is 9.9 eV against a measured 8.9 (Afanas'ev and Stesmans, 2000)."], "quench_ps": 13.8, "partly_crystallised": false, "density_g_cm3": 4.975, "optical_permittivity_zz": 3.567, "gap_ev": {"r2scan": 3.654, "hse06": 4.711, "dielectric_dependent_pbe0": 5.733, "dielectric_dependent_pbe0_with_vibrations": 5.465}, "cations": {"Ga": {"anions_around": 4.273, "median_bond_angstrom": 1.873}, "Y": {"anions_around": 6.545, "median_bond_angstrom": 2.322}}, "largest_force_left_ev_angstrom": 0.034, "structure_from_learned_potential": {"lattice_angstrom": [[11.514, 0.0, 0.0], [0.0, 11.514, 0.0], [0.0, 0.0, 11.514]], "sites_fractional": [["O", 0.9454, 0.7979, 0.1502], ["O", 0.1826, 0.5038, 0.1762], ["O", 0.0932, 0.8661, 0.9503], ["Y", 0.2536, 0.9535, 0.0345], ["O", 0.0183, 0.0514, 0.7011], ["Ga", 0.7337, 0.8803, 0.95], ["O", 0.001, 0.4981, 0.7836], ["O", 0.5571, 0.4389, 0.8701], ["O", 0.4646, 0.7273, 0.7082], ["Y", 0.2205, 0.987, 0.6642], ["O", 0.9927, 0.7422, 0.6856], ["Ga", 0.702, 0.8247, 0.418], ["O", 0.7286, 0.8854, 0.112], ["O", 0.3379, 0.9442, 0.4992], ["Ga", 0.794, 0.7345, 0.1398], ["O", 0.3046, 0.3971, 0.0119], ["Ga", 0.5379, 0.1238, 0.0613], ["Y", 0.8751, 0.5923, 0.4276], ["Ga", 0.271, 0.2402, 0.3876], ["Ga", 0.0773, 0.0688, 0.2415], ["Ga", 0.0004, 0.8003, 0.3039], ["O", 0.1155, 0.9084, 0.2695], ["O", 0.8344, 0.9343, 0.8327], ["Ga", 0.2874, 0.7851, 0.2557], ["O", 0.5604, 0.0981, 0.2182], ["O", 0.5679, 0.3481, 0.5974], ["O", 0.252, 0.5945, 0.5657], ["O", 0.7001, 0.9734, 0.3634], ["O", 0.084, 0.0831, 0.0783], ["O", 0.203, 0.0631, 0.8565], ["O", 0.2227, 0.7641, 0.4021], ["Ga", 0.713, 0.1005, 0.4636], ["O", 0.1361, 0.3234, 0.7855], ["O", 0.531, 0.5967, 0.1004], ["O", 0.6819, 0.1909, 0.7843], ["O", 0.7232, 0.8256, 0.5835], ["Y", 0.9253, 0.8966, 0.5938], ["Y", 0.3444, 0.5905, 0.08], ["Y", 0.976, 0.5015, 0.1559], ["O", 0.8029, 0.5718, 0.1264], ["Y", 0.6643, 0.0108, 0.714], ["O", 0.1932, 0.1022, 0.3513], ["O", 0.5845, 0.4479, 0.3371], ["O", 0.5816, 0.0694, 0.5449], ["O", 0.6047, 0.8924, 0.8582], ["Y", 0.7022, 0.3858, 0.7312], ["O", 0.3918, 0.2602, 0.8142], ["Ga", 0.7577, 0.2129, 0.9281], ["Y", 0.1889, 0.5581, 0.3776], ["O", 0.9227, 0.188, 0.9168], ["O", 0.7233, 0.2168, 0.3596], ["O", 0.4555, 0.0246, 0.7265], ["O", 0.8937, 0.3077, 0.7034], ["Y", 0.4522, 0.1942, 0.6243], ["Ga", 0.2214, 0.3505, 0.1528], ["O", 0.0961, 0.9304, 0.5283], ["Y", 0.0055, 0.0168, 0.8865], ["Ga", 0.9464, 0.3511, 0.8522], ["Ga", 0.9918, 0.2266, 0.0704], ["O", 0.3506, 0.8472, 0.9072], ["O", 0.7883, 0.3746, 0.9156], ["O", 0.2333, 0.7879, 0.6865], ["Y", 0.3806, 0.7408, 0.5321], ["Y", 0.6755, 0.543, 0.9804], ["O", 0.2007, 0.3717, 0.4444], ["Y", 0.5522, 0.632, 0.2927], ["O", 0.4216, 0.0469, 0.9941], ["O", 0.0364, 0.5608, 0.5275], ["O", 0.5326, 0.8089, 0.3999], ["Y", 0.7616, 0.0597, 0.1974], ["Ga", 0.2439, 0.2061, 0.7936], ["O", 0.7379, 0.5799, 0.7895], ["O", 0.7762, 0.7234, 0.9659], ["Ga", 0.1236, 0.6788, 0.6156], ["O", 0.5245, 0.6065, 0.505], ["O", 0.0308, 0.6162, 0.9887], ["O", 0.3345, 0.2966, 0.2452], ["Ga", 0.4586, 0.9556, 0.8666], ["Ga", 0.071, 0.7537, 0.0563], ["Y", 0.4783, 0.9928, 0.3679], ["Ga", 0.4474, 0.3455, 0.9355], ["Ga", 0.5981, 0.463, 0.4942], ["Ga", 0.9341, 0.1686, 0.6323], ["O", 0.9089, 0.4454, 0.3241], ["O", 0.8499, 0.2306, 0.1421], ["O", 0.5224, 0.2831, 0.0663], ["Y", 0.1548, 0.4811, 0.8997], ["Ga", 0.2006, 0.9415, 0.4109], ["O", 0.0819, 0.2788, 0.2035], ["O", 0.9942, 0.2458, 0.5081], ["Y", 0.9101, 0.6582, 0.8343], ["O", 0.2922, 0.6083, 0.891], ["O", 0.93, 0.0691, 0.2957], ["O", 0.0265, 0.3733, 0.0007], ["O", 0.3536, 0.9253, 0.2274], ["Ga", 0.335, 0.7296, 0.8007], ["Y", 0.9118, 0.2623, 0.3352], ["O", 0.7381, 0.522, 0.5553], ["O", 0.4228, 0.1943, 0.4248], ["O", 0.6892, 0.0952, 0.0103], ["Y", 0.5257, 0.2809, 0.2738], ["O", 0.361, 0.639, 0.2747], ["O", 0.8159, 0.0683, 0.5836], ["Y", 0.0839, 0.385, 0.6005], ["Y", 0.6356, 0.6719, 0.6574], ["O", 0.2599, 0.1727, 0.6329], ["O", 0.0298, 0.6412, 0.2962], ["O", 0.9005, 0.8014, 0.4277], ["O", 0.7335, 0.7082, 0.3055], ["O", 0.2254, 0.7531, 0.1092]]}, "structure_after_r2scan": {"lattice_angstrom": [[11.377, -0.031, 0.161], [-0.031, 11.659, 0.042], [0.161, 0.042, 11.44]], "sites_fractional": [["O", 0.9478, 0.7944, 0.1495], ["O", 0.1847, 0.501, 0.1804], ["O", 0.0915, 0.8676, 0.9503], ["Y", 0.2461, 0.9559, 0.0405], ["O", 0.0196, 0.0525, 0.7013], ["Ga", 0.7325, 0.8784, 0.9477], ["O", 0.0043, 0.4972, 0.7817], ["O", 0.557, 0.4397, 0.8673], ["O", 0.4629, 0.732, 0.7071], ["Y", 0.2205, 0.9865, 0.6634], ["O", 0.9887, 0.7399, 0.6827], ["Ga", 0.7043, 0.8242, 0.4166], ["O", 0.7344, 0.8868, 0.1101], ["O", 0.338, 0.9429, 0.5002], ["Ga", 0.7951, 0.7342, 0.1368], ["O", 0.3053, 0.3984, 0.0117], ["Ga", 0.5369, 0.1239, 0.0622], ["Y", 0.8761, 0.594, 0.4283], ["Ga", 0.2711, 0.2393, 0.3898], ["Ga", 0.0749, 0.0727, 0.2463], ["Ga", 0.0031, 0.7996, 0.3024], ["O", 0.1139, 0.9134, 0.2668], ["O", 0.8334, 0.9348, 0.8267], ["Ga", 0.2906, 0.7833, 0.2563], ["O", 0.5617, 0.0987, 0.2187], ["O", 0.5673, 0.349, 0.5996], ["O", 0.2529, 0.5951, 0.5652], ["O", 0.701, 0.9722, 0.362], ["O", 0.0791, 0.0833, 0.0802], ["O", 0.2006, 0.063, 0.8581], ["O", 0.2183, 0.7658, 0.4026], ["Ga", 0.7162, 0.0969, 0.4622], ["O", 0.134, 0.3215, 0.7851], ["O", 0.532, 0.5952, 0.101], ["O", 0.6817, 0.1918, 0.7815], ["O", 0.7207, 0.8236, 0.5832], ["Y", 0.9238, 0.896, 0.5963], ["Y", 0.3441, 0.5898, 0.0804], ["Y", 0.9775, 0.5029, 0.1554], ["O", 0.8045, 0.5721, 0.123], ["Y", 0.6622, 0.0123, 0.7153], ["O", 0.1942, 0.1024, 0.3519], ["O", 0.5808, 0.4481, 0.3378], ["O", 0.5815, 0.067, 0.5453], ["O", 0.6011, 0.8952, 0.8621], ["Y", 0.7036, 0.3875, 0.7295], ["O", 0.3891, 0.2609, 0.8141], ["Ga", 0.7569, 0.2132, 0.9241], ["Y", 0.1893, 0.558, 0.3776], ["O", 0.9245, 0.1888, 0.9165], ["O", 0.7185, 0.2173, 0.3627], ["O", 0.4544, 0.0271, 0.7298], ["O", 0.8979, 0.3065, 0.7011], ["Y", 0.4547, 0.1943, 0.6243], ["Ga", 0.2232, 0.3498, 0.155], ["O", 0.0957, 0.932, 0.5282], ["Y", 0.0031, 0.0169, 0.8871], ["Ga", 0.9513, 0.3484, 0.8505], ["Ga", 0.992, 0.2279, 0.07], ["O", 0.3435, 0.8513, 0.9085], ["O", 0.789, 0.3727, 0.9134], ["O", 0.2296, 0.7872, 0.687], ["Y", 0.3808, 0.7418, 0.5315], ["Y", 0.6762, 0.5388, 0.9808], ["O", 0.2038, 0.373, 0.4443], ["Y", 0.5542, 0.6303, 0.2929], ["O", 0.4172, 0.0484, 0.0001], ["O", 0.0362, 0.5594, 0.5268], ["O", 0.533, 0.8075, 0.3976], ["Y", 0.7624, 0.06, 0.1949], ["Ga", 0.2409, 0.204, 0.7932], ["O", 0.7394, 0.5785, 0.7897], ["O", 0.7745, 0.7235, 0.9641], ["Ga", 0.1229, 0.6776, 0.6146], ["O", 0.5254, 0.6074, 0.5063], ["O", 0.0368, 0.6146, 0.9865], ["O", 0.3367, 0.294, 0.2442], ["Ga", 0.4541, 0.9589, 0.871], ["Ga", 0.0745, 0.7511, 0.0526], ["Y", 0.4812, 0.9921, 0.3699], ["Ga", 0.448, 0.3431, 0.9342], ["Ga", 0.5953, 0.4637, 0.4954], ["Ga", 0.9363, 0.1669, 0.6299], ["O", 0.9082, 0.4473, 0.3252], ["O", 0.8475, 0.2321, 0.1443], ["O", 0.5259, 0.2818, 0.0631], ["Y", 0.1598, 0.4794, 0.8954], ["Ga", 0.2027, 0.9418, 0.4074], ["O", 0.0819, 0.2765, 0.2035], ["O", 0.9956, 0.2463, 0.504], ["Y", 0.912, 0.6538, 0.8343], ["O", 0.2946, 0.6107, 0.8928], ["O", 0.9251, 0.0741, 0.3013], ["O", 0.0274, 0.3745, 0.0011], ["O", 0.3537, 0.9246, 0.234], ["Ga", 0.3309, 0.735, 0.8029], ["Y", 0.9072, 0.2657, 0.3356], ["O", 0.737, 0.5209, 0.556], ["O", 0.4242, 0.1943, 0.4258], ["O", 0.6904, 0.095, 0.0086], ["Y", 0.5295, 0.2802, 0.2754], ["O", 0.3611, 0.6388, 0.2764], ["O", 0.8177, 0.0671, 0.5824], ["Y", 0.0806, 0.3855, 0.5997], ["Y", 0.6344, 0.6706, 0.6597], ["O", 0.2605, 0.1708, 0.6326], ["O", 0.0309, 0.6419, 0.2954], ["O", 0.8998, 0.8024, 0.4281], ["O", 0.7361, 0.7077, 0.3041], ["O", 0.2266, 0.7527, 0.1111]]}, "run_times": ["r²SCAN and HSE06 on the channel's crystal in our DFT code (8 atoms): 40 s on 16 vCPUs (AMD EPYC).", "melt, quench and vibrations of the glass with PET-MAD, 6 runs (110 atoms): 2,255 to 2,352 s each on 4 vCPUs (AMD EPYC).", "r²SCAN relaxation of the glass in our DFT code, 6 runs (110 atoms): 158 to 882 s each on 16 vCPUs (AMD EPYC, Intel Xeon).", "levels of the glass in our DFT code, once with HSE06 and twice with dielectric-dependent PBE0, 6 runs (110 atoms): 280 to 1,529 s each on 16 vCPUs (AMD EPYC, Intel Xeon).", "melt and quench of the insulator on the channel with PET-MAD, 10 runs (229 atoms): 613 to 1,664 s each on 16 vCPUs (AMD EPYC, Intel Xeon).", "r²SCAN relaxation of the stack in our DFT code, 10 runs (229 atoms): 154 to 571 s each on 16 vCPUs (AMD EPYC, Intel Xeon)."]}